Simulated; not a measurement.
{"title": "A matched pair for the selective deposition of Ru: Ru(EtCp)₂, with hexyne as the inhibitor, on Ru(0001) and on ZrO₂", "precursor": "Ru(EtCp)₂ [bis(ethylcyclopentadienyl)ruthenium]", "inhibitor": "hexyne [3-hexyne]", "co-reactant": "H₂ [hydrogen]", "series": ["Selective deposition: Ru(EtCp)₂ [bis(ethylcyclopentadienyl)ruthenium], after each inhibitor, on two surfaces. The first is bare Ru(0001), and the second is hydroxylated monoclinic ZrO₂(-111), with 4.5 bridging OH per nm²", "Selective deposition: Ru(EtCp)₂ [bis(ethylcyclopentadienyl)ruthenium], after hexyne [3-hexyne], on two surfaces. The first is bare Ru(0001), and the second is each member in turn"], "method": "Plane-wave PAW DFT, on periodic slabs. Learned potentials quenched any glass and proposed the poses and paths, and r²SCAN+rVV10 refined the lowest, so it gives the structures, bond lengths and charges. The other functionals' energies are single points on those structures, with hybrids only where the slab has a gap. A lower pose or path may exist, and only a few sorts of first reaction were searched. On a layer those were up to three sorts at what is left of the surface, and one attack on the inhibitor.", "known_errors": "Such calculations failed our test of whether they predict a measured selectivity. A kinetic rule, which we fixed beforehand, turned their energies into a call of growth on one surface, on the other, or with no selectivity. It was right for 22 of 50 published cases (44%), where always saying “no selectivity” is right for 25. Of the 25 selective cases it got 6 and had 3 backwards, and it called 9 of the other 25 selective. Where all the functionals agreed it was right for 19 of 38. On 24 further cases it got 11, as does that same guess. This tests the slabs, the energies and that rule together, and says nothing of any one energy's accuracy. The simpler comparisons of rates that are given here weren't tested themselves, and neither they nor the methods' agreement should be read as a forecast of whether or where a film grows. Each surface is one small, ideal patch, which is taken to stay as it is. A rate is that of the most reactive site that was found, however scarce, so a face with few such sites can seem as reactive as one with many. Steps, grain boundaries, dirt, later reactions, the precursor's decomposition in the gas and the growth of nuclei are left out, so a ratio of first steps' rates isn't a film's selectivity. This method's transition states missed our check against measurements: r²SCAN+rVV10 put 18 of 19, mostly of small molecules on silicon and metals, lower against the gas than experiments do, and was off by 0.38 eV on average (76% of their mean size, or 3.7 decades in a rate at 250 °C), and rev-vdW-DF2 by 0.30 eV (59%). A second check judged r²SCAN+rVV10's mean errors by pass marks that we fixed beforehand. Its measurements are mostly of small molecules, and its desorptions mostly of weakly bound ones, near 200 K. The 55 free-energy barriers to desorption from metals were 22% off, mostly too high, which passes, but is no better than guessing one value for all (rev-vdW-DF2 was 30% off, mostly too low, and misses). Without Au and Ag r²SCAN+rVV10's error is 32%, which would miss. The 31 on bare oxides and graphite were 18% off, which passes (rev-vdW-DF2 was 29% off, and misses). The 20 prefactors of desorption were 1.5 decades off, mostly too high, which only just passes, but is no better than guessing one value for all. The 16 free-energy barriers to a first reaction on metals were 26% off, mostly too low, which misses (rev-vdW-DF2 was 26% off, mostly too low, and misses). The 14 free-energy barriers to a layer's decomposition on metals were 51% off, mostly too high, which misses, and is no better than guessing one value for all (rev-vdW-DF2 was 50% off, and misses). The worst was four times too high, in a perfect layer that left its fragments no free site, and 3 more layers gave no value. The 10 chances that a precursor reacts at a collision were 4.2 decades off, too high in 8, which misses, and is no better than guessing one value for all (rev-vdW-DF2 was 4.0 decades off, too high in 8, and misses). About half of those references are our estimates from the dose that saturates a face, whereas the calculation is for its best site. The 12 chances that H₂ or CH₄ reacts at a collision with a metal were 1.6 decades off, too high in 12, which passes (rev-vdW-DF2 was 1.0 decades off, too high in 10, and passes). The 43 full layers' densities were 27% off, which misses. On metals the outcome was right for 42 of 43 molecules that react on heating, and 18 of 27 that leave whole, which misses. Another 5 of its slowest cases hadn't ended. No rate was checked for a precursor of Mo, Ru or Hf, on a native oxide, or for any precursor on a layer.", "definitions": "Energies are electronic ones, in eV, with no zero-point term. A binding energy, a top and a reaction energy count from the surface and the molecule apart, and are negative where they lie lower. A reaction's top is its highest saddle, or what stands in for one, and its products may lie higher still. Its barrier is that top above the whole molecule's bound state, as it's given. No barrier was searched between that state and the gas or a path's start, so the desorption barrier is taken as the binding's size. A reaction's values are those of the site where its path was followed, and its product may lie lower at another. A table of the fastest reaction's rates takes each method's own fastest at each temperature. But on a layer each reaction's way in from the gas was followed too, and gives the top where it's the harder step. A layer's loss counts from the intact layer, with any co-reactant apart. It's that of one of the better-held molecules, so a weaker one may go sooner, and the last ones later. A method that has no value for it is given r²SCAN+rVV10's in the fates. Those and the uptakes are a freshly dosed layer's, before any co-reactant. A star marks what is bound to the surface, and ·H a molecule or ligand that has taken up a hydrogen.", "rates": {"about": "Rates are by transition-state theory, from each named method's energies on r²SCAN+rVV10's structures, with a value for each temperature. The spread is the range of the methods' logarithms. rev-vdW-DF2 and optB88-vdW are close kin, so their agreement shows little. Gases are ideal, with their translation, rigid rotation, symmetry number and spin. Calculated vibrations are r²SCAN+rVV10's harmonic ones, of the whole molecule and of the surface's light atoms that it engages. A small imaginary one counts as real, and any under 50 cm⁻¹ is raised to that. Estimated vibrations come from a rule of ours, which turns a gas's rigid motions into soft vibrations and is fitted to calculated ones, so their prefactors are only typical ones. On 919 calculated states, most of them outside that fit, it misses the free energy's thermal part by 12% on average (about 13-fold in a rate at 280 °C), and by far more with bulky ligands, so it's shifted to match a like calculated state where there is one. For a bulky precursor that is bonded or reacting on an insulator's layer, that shift instead comes from fits of ours to how tightly its structure is held, made on about 4,000 calculated states. With each face left out in turn, they miss those states' thermal part by 5% on average (about threefold in a rate at 250 °C). They're less sure in the most crowded states, and at a top that is no saddle. On a conductor's layer the same fits are used, and are less sure, since they were made on insulators. They're corrected there by half of their mean miss on the clean face, for that precursor or else for others. Every site is taken to cover 0.2 nm², to match the calculated one, to ignore its neighbours and to trap each molecule that strikes it while it's empty. Desorption follows from that by detailed balance. “At once” marks a constant over kT/h, about 10¹³ s⁻¹, where this theory fails and no spread is given. A reaction's rate is how fast an unreacted site is converted for good, if that were its only reaction. A product can fall back until its by-product leaves, or until a further step uses it up, which is assumed to take a second. Only the time that a site spends unreacted is counted, so a rate can exceed that step's. A layer's group that leaves as a molecule counts as lost only once it's in the gas. An H atom that splits off an arriving molecule on a metal is assumed not to return. The rate includes the wait for a molecule, so it can't exceed the collisions, and methods that all reach that limit may still differ on the barrier. Tunnelling, other conformers and a weakly bound molecule's free gliding are left out, so the spread isn't the whole error. These are single steps on an ideal face, and not rates of growth.", "celsius": [150, 250, 350], "pressures_Pa": {"precursor": 10, "inhibitor": 100, "co-reactant": 100}}, "surfaces": {"Ru(0001)": {"is": "bare Ru(0001)", "work_function_eV": {"r²SCAN+rVV10": 5.15}}, "ZrO₂": {"is": "hydroxylated monoclinic ZrO₂(-111), with 4.5 bridging OH per nm²", "note": "Every OH bridges two Zr, whereas half of those on the like face of HfO₂ are terminal, so the two differ in their sites as well as their cation.", "slab's_band_edges_from_the_vacuum_eV": {"r²SCAN+rVV10": {"highest_filled": -6.52, "lowest_empty": -2.09}, "HSE06-D3(BJ)": {"highest_filled": -7.22, "lowest_empty": -1.67}}}}, "precursor_on_the_clean_surfaces": {"Ru(0001)": {"doubts": ["Some of these results are doubtful; see the notes after them."], "whole_molecule": {"shortest_distances_Å": {"its Ru to the face's Ru": 2.56, "its C to the face's Ru": 2.14}, "its_most_stretched_bond": "Ru–C, by 114%", "bader_charge_of_the_bound_molecule_e": -0.38, "binding_energy_eV": {"r²SCAN+rVV10": -3.15, "rev-vdW-DF2": -2.7, "optB88-vdW": -2.62, "spread": "0.53 eV (17%)"}, "vibrations": "calculated", "desorption": {"log10_prefactor_per_second_at_250_C": 18.1, "log10_rate_constant_per_second": {"r²SCAN+rVV10": [-20.3, -13.0, -8.0], "rev-vdW-DF2": [-15.0, -8.6, -4.3], "optB88-vdW": [-14.0, -7.9, -3.7], "spread": [6.3, 5.1, 4.3]}}}, "fastest_reaction_by_r²SCAN+rVV10_at_250_C": {"equation": "Ru(EtCp)₂ → C₁₄H₁₇Ru* + H*, by C–H scission", "doubts": ["Its top is the highest structure on the lowest way through all that DFT's search calculated, and may be no true saddle.", "Some of these results are doubtful; see the notes after them."], "sort": "scission of one of its C–H bonds", "lengths_at_its_top_Å": {"C–H, parting": 1.44}, "bader_charge_of_the_gas's_atoms_at_its_end_e": -0.59, "barrier_eV": {"r²SCAN+rVV10": 0.21, "rev-vdW-DF2": 0.18, "optB88-vdW": 0.22, "spread": "0.04 eV (19%)"}, "vibrations": "calculated", "log10_prefactor_per_second_at_250_C": 13.0, "notes_on_the_results": {"doubts": ["An approximate top stands in for its transition state, so its rate is rough.", "On its path the molecule comes near its periodic image, so the values include that contact."]}}, "log10_rate_of_the_fastest_reaction_per_site_per_second": {"r²SCAN+rVV10": [4.2, 4.1, 4.1], "rev-vdW-DF2": [4.2, 4.1, 4.1], "optB88-vdW": [4.2, 4.1, 4.1], "spread": [0.0, 0.0, 0.0]}, "other_reactions": [{"equation": "Ru(EtCp)₂ → Ru(EtCp)* + EtCp*", "no_result": "DFT followed it, but its top, its product or its rate was unsound, so its values are left out. As calculated it wasn't clearly faster than those that are given, though it might be."}], "notes_on_the_results": {"doubts": ["The bound molecule comes within 2.3 Å of its periodic image, so its energy includes that contact.", "The bound molecule has a bond far longer than in the gas (Ru–C, by 114%), so it's only loosely called whole. Its binding, and the barriers that count from it, are those of a molecule that has already opened or partly come apart."]}}}, "inhibitor_on_the_clean_surfaces": {"Ru(0001)": {"whole_molecule": {"shortest_distances_Å": {"its C to the face's Ru": 2.1}, "its_most_stretched_bond": "C–C, by 18%", "bader_charge_of_the_bound_molecule_e": -0.62, "binding_energy_eV": {"r²SCAN+rVV10": -3.57, "rev-vdW-DF2": -3.21, "optB88-vdW": -3.04, "spread": "0.53 eV (15%)"}, "vibrations": "calculated", "desorption": {"log10_prefactor_per_second_at_250_C": 18.8, "log10_rate_constant_per_second": {"r²SCAN+rVV10": [-23.7, -15.5, -10.0], "rev-vdW-DF2": [-19.3, -12.0, -7.1], "optB88-vdW": [-17.3, -10.4, -5.7], "spread": [6.4, 5.1, 4.3]}}}, "fastest_reaction_by_r²SCAN+rVV10_at_250_C": {"equation": "hexyne → C₆H₉* + H*, by C–H scission", "doubts": ["Some of these results are doubtful; see the notes after them."], "sort": "scission of one of its C–H bonds", "lengths_at_its_top_Å": {"C–H, parting": 1.59}, "bader_charge_of_the_gas's_atoms_at_its_end_e": -0.98, "barrier_eV": {"r²SCAN+rVV10": 0.36, "rev-vdW-DF2": 0.35, "optB88-vdW": 0.42, "spread": "0.07 eV (19%)"}, "top_eV": {"r²SCAN+rVV10": -3.21, "rev-vdW-DF2": -2.86, "optB88-vdW": -2.62, "spread": "0.59 eV (18%)"}, "vibrations": "calculated", "log10_prefactor_per_second_at_250_C": 13.2, "notes_on_the_results": {"doubts": ["By r²SCAN+rVV10 at 250 °C its H could return within a second, so its rate holds only if that H is carried off.", "Its reaction energy is that of a lower form of the product, to which no way was calculated."]}}, "log10_rate_of_the_fastest_reaction_per_site_per_second": {"r²SCAN+rVV10": [5.5, 5.4, 5.4], "rev-vdW-DF2": [5.5, 5.4, 5.4], "optB88-vdW": [5.5, 5.4, 5.4], "spread": [0.0, 0.0, 0.0]}}, "ZrO₂": {"cell": "1.33 nm², 126 atoms before the gas, 1×1 k-points and 540 eV", "whole_molecule": {"shortest_distances_Å": {"its H to the face's Zr": 2.79}, "bader_charge_of_the_bound_molecule_e": 0.0, "binding_energy_eV": {"r²SCAN+rVV10": -0.81, "rev-vdW-DF2": -0.67, "optB88-vdW": -0.88, "HSE06-D3(BJ)": -0.95, "ωB97M-V": -0.86, "spread": "0.28 eV (35%)"}, "vibrations": "calculated", "desorption": {"log10_prefactor_per_second_at_250_C": 17.1, "log10_rate_constant_per_second": {"r²SCAN+rVV10": [8.6, 10.2, 11.3], "rev-vdW-DF2": [10.2, 11.6, 12.4], "optB88-vdW": [7.7, 9.5, 10.7], "HSE06-D3(BJ)": [6.9, 8.9, 10.2], "ωB97M-V": [8.0, 9.8, 10.9], "spread": [3.3, 2.7, 2.2]}}}, "fastest_reaction_by_r²SCAN+rVV10_at_250_C": {"equation": "O–H* + hexyne → O–(hexyne·H)*", "doubts": ["Some of these results are doubtful; see the notes after them."], "sort": "addition of the face's O–H across its C≡C bond", "lengths_at_its_top_Å": {"O–C, forming": 2.04}, "bader_charge_of_the_gas's_atoms_at_its_end_e": 0.6, "barrier_eV": {"r²SCAN+rVV10": 1.13, "rev-vdW-DF2": 1.1, "optB88-vdW": 1.15, "HSE06-D3(BJ)": 1.24, "ωB97M-V": 1.28, "spread": "0.18 eV (16%)"}, "top_eV": {"r²SCAN+rVV10": 0.32, "rev-vdW-DF2": 0.43, "optB88-vdW": 0.27, "HSE06-D3(BJ)": 0.29, "ωB97M-V": 0.43, "spread": "0.16 eV (50%)"}, "vibrations": "calculated", "log10_prefactor_per_second_at_250_C": 11.9, "notes_on_the_results": {"doubts": ["Its top is that of an earlier step, on the one way that DFT traced back from its path's start, and another way might be lower.", "A path with a saddle 0.34 eV lower was passed over, for its poorer product or its other stages.", "Its reaction energy is that of a lower form of the product, to which no way was calculated."]}}, "log10_rate_of_the_fastest_reaction_per_site_per_second": {"r²SCAN+rVV10": [-4.3, -3.6, -4.8], "rev-vdW-DF2": [-5.7, -4.8, -6.0], "optB88-vdW": [-3.7, -3.6, -5.2], "HSE06-D3(BJ)": [-4.0, -3.2, -3.3], "ωB97M-V": [-5.6, -4.9, -6.1], "spread": [2.0, 1.7, 2.8]}, "other_reactions": [{"equation": "hexyne → C₆H₁₀*, with new covalent bonds", "doubts": ["Its top is the highest structure on the lowest way through all that DFT's search calculated, and may be no true saddle."], "r²SCAN+rVV10": {"top_eV": 0.32}, "notes_on_the_results": {"doubts": ["At 250 °C its product mostly falls back."]}}]}}, "inhibitor_layers": {"Ru(0001)": {"form": "a layer of C₆H₉ from hexyne, held by C–Ru bonds (hexyne → C₆H₉* + ½ H₂)", "molecules_in_the_cell": 5, "molecules_per_nm2": 3.2, "height_Å": 4.8, "bonds_to_the_face": {"C–Ru": {"for_each_molecule": 6.4, "mean_Å": 2.18}}, "share_of_the_face_hidden_from_above": 0.94, "widest_opening_from_above_Å": 0.9, "widest_opening_with_one_missing_Å": 1.8, "energy_of_adding_the_first_eV": {"r²SCAN+rVV10": -3.16, "rev-vdW-DF2": -2.88, "optB88-vdW": -2.71, "spread": "0.45 eV (14%)"}, "loss_by_H₂": {"equation": "C₆H₉* + H₂ → hexyne + H*", "doubts": ["Some of these results are doubtful; see the notes after them."], "note": "Its top isn't given, as no sound one was located.", "reaction_energy_with_the_by_product_in_the_gas_eV": {"r²SCAN+rVV10": 1.73, "rev-vdW-DF2": 1.53, "optB88-vdW": 1.47, "spread": "0.26 eV (15%)"}, "vibrations": "calculated", "log10_rate_per_molecule_per_second": {"r²SCAN+rVV10": [-13.5, -7.6, -4.6], "rev-vdW-DF2": [-9.5, -5.5, -3.0], "optB88-vdW": [-8.5, -4.9, -2.5], "spread": [5.0, 2.7, 2.1]}, "notes_on_the_results": {"doubts": ["One of its bonds parts where no saddle was located, so its saddle is that of another stage.", "The layer is crowded, in that its weakest molecule gains 1.7 eV less than a lone one in r²SCAN+rVV10. Any one molecule's loss can relieve that, so a fast loss may only thin the layer."]}}}, "ZrO₂": {"form": "a layer of C₆H₁₁ from hexyne, held by C–O and C–Zr bonds, in place of some of the face's H (hexyne + H* → C₆H₁₁*)", "doubts": ["Some of these results are doubtful; see the notes after them."], "molecules_in_the_cell": 4, "molecules_per_nm2": 3.0, "height_Å": 4.1, "bonds_to_the_face": {"C–Zr": {"for_each_molecule": 1.0, "mean_Å": 2.7}, "C–O": {"for_each_molecule": 1.0, "mean_Å": 1.33}}, "share_of_the_face_hidden_from_above": 0.93, "widest_opening_from_above_Å": 1.7, "widest_opening_with_one_missing_Å": 4.0, "face's_protons_left_in_the_cell": {"O–H": 2}, "energy_of_adding_the_first_eV": {"r²SCAN+rVV10": -1.97, "rev-vdW-DF2": -1.78, "optB88-vdW": -1.91, "HSE06-D3(BJ)": -2.11, "ωB97M-V": -1.86, "spread": "0.33 eV (17%)"}, "notes_on_the_results": {"doubts": ["By r²SCAN+rVV10 this form wouldn't be taken up in 100 s at 100 Pa and then stay for a second, between 100 and 300 °C, so the layer may not form.", "Its first molecule's energy is -1.97 eV in r²SCAN+rVV10, where the separate calculation of its reactions on the clean face gave -1.25, at another site or in another pose or cell."]}}}, "precursor_on_a_full_layer": {"Ru(0001)": {"cell": "1.57 nm², with 175 atoms in the slab and its layer, 2×2 k-points and a cutoff of 510 eV", "not_searched": ["No attack on the inhibitor was searched, since none of the usual sorts suits it and this precursor.", "The clean face's reaction Ru(EtCp)₂ → Ru(EtCp)* + EtCp* wasn't searched here."], "whole_molecule": {"shortest_distances_Å": {"its H to an inhibitor's H": 2.15}, "height_of_its_Ru_above_the_undisturbed_layer's_highest_heavy_atom_Å": 2.7, "bader_charge_of_the_bound_molecule_e": 0.01, "binding_energy_eV": {"r²SCAN+rVV10": -0.77, "rev-vdW-DF2": -0.66, "optB88-vdW": -0.92, "spread": "0.26 eV (34%)"}, "vibrations": "estimated", "desorption": {"log10_prefactor_per_second_at_250_C": 18.2, "log10_rate_constant_per_second": {"r²SCAN+rVV10": [10.4, 11.9, 12.9], "rev-vdW-DF2": [11.7, 12.9, "at once"], "optB88-vdW": [8.6, 10.4, 11.7], "spread": [3.1, 2.5, null]}}}, "fastest_reaction_by_r²SCAN+rVV10_at_250_C": {"equation": "Ru(EtCp)₂ → C₁₄H₁₇Ru* + H*, by C–H scission", "doubts": ["Some of these results are doubtful; see the notes after them."], "sort": "scission of one of its C–H bonds", "lengths_at_its_top_Å": {"C–H, parting": 1.52}, "barrier_eV": {"r²SCAN+rVV10": 1.98, "rev-vdW-DF2": 2.14, "optB88-vdW": 2.18, "spread": "0.20 eV (10%)"}, "top_eV": {"r²SCAN+rVV10": 1.21, "rev-vdW-DF2": 1.48, "optB88-vdW": 1.26, "spread": "0.27 eV (22%)"}, "reaction_energy_eV": {"r²SCAN+rVV10": 0.69, "rev-vdW-DF2": 1.02, "optB88-vdW": 0.8, "spread": "0.33 eV (48%)"}, "vibrations": "estimated", "log10_prefactor_per_second_at_250_C": 12.6, "notes_on_the_results": {"doubts": ["By r²SCAN+rVV10 at 250 °C its H could return within a second, so its rate holds only if that H is carried off.", "Its saddle wasn't followed down to the reactants and the products."]}}, "log10_rate_of_the_fastest_reaction_per_site_per_second": {"r²SCAN+rVV10": [-14.7, -12.2, -10.5], "rev-vdW-DF2": [-17.8, -14.8, -12.7], "optB88-vdW": [-15.3, -12.7, -10.9], "spread": [3.1, 2.6, 2.2]}}, "ZrO₂": "It isn't given here, since this layer isn't shown to stay at any of these temperatures, by any of the methods."}, "precursor_on_a_layer_with_one_molecule_missing": {"Ru(0001)": {"cell": "1.57 nm², with 160 atoms in the slab and its layer, 2×2 k-points and a cutoff of 510 eV", "not_searched": ["No attack on the inhibitor was searched, since none of the usual sorts suits it and this precursor.", "The clean face's reaction Ru(EtCp)₂ → Ru(EtCp)* + EtCp* wasn't searched here."], "whole_molecule": {"shortest_distances_Å": {"its H to an inhibitor's H": 2.1}, "height_of_its_Ru_above_the_undisturbed_layer's_highest_heavy_atom_Å": 3.0, "bader_charge_of_the_bound_molecule_e": 0.01, "binding_energy_eV": {"r²SCAN+rVV10": -0.76, "rev-vdW-DF2": -0.66, "optB88-vdW": -0.93, "spread": "0.27 eV (36%)"}, "vibrations": "estimated", "desorption": {"log10_prefactor_per_second_at_250_C": 18.2, "log10_rate_constant_per_second": {"r²SCAN+rVV10": [10.5, 12.0, 13.0], "rev-vdW-DF2": [11.7, 13.0, "at once"], "optB88-vdW": [8.5, 10.3, 11.6], "spread": [3.2, 2.7, null]}}}, "fastest_reaction_by_r²SCAN+rVV10_at_250_C": {"equation": "Ru(EtCp)₂ → C₁₄H₁₇Ru* + H*, by C–H scission", "doubts": ["Some of these results are doubtful; see the notes after them."], "sort": "scission of one of its C–H bonds", "lengths_at_its_top_Å": {"C–H, parting": 1.55}, "barrier_eV": {"r²SCAN+rVV10": 0.94, "rev-vdW-DF2": 1.08, "optB88-vdW": 1.21, "spread": "0.27 eV (29%)"}, "top_eV": {"r²SCAN+rVV10": 0.17, "rev-vdW-DF2": 0.42, "optB88-vdW": 0.28, "spread": "0.25 eV (147%)"}, "reaction_energy_eV": {"r²SCAN+rVV10": -0.44, "rev-vdW-DF2": -0.18, "optB88-vdW": -0.35, "spread": "0.26 eV (59%)"}, "vibrations": "estimated", "log10_prefactor_per_second_at_250_C": 12.7, "notes_on_the_results": {"doubts": ["By r²SCAN+rVV10 at 250 °C its H could return within a second, so its rate holds only if that H is carried off."]}}, "log10_rate_of_the_fastest_reaction_per_site_per_second": {"r²SCAN+rVV10": [-2.3, -2.2, -2.1], "rev-vdW-DF2": [-5.2, -4.5, -4.0], "optB88-vdW": [-3.5, -3.2, -2.9], "spread": [2.9, 2.3, 1.9]}}, "ZrO₂": "It isn't given here, since this layer isn't shown to stay at any of these temperatures, by any of the methods."}, "comparison": {"about": "These are calculated steps on ideal slabs, and no forecast of whether or where a film grows, even where the methods agree. A rule that we built on such steps called 22 of 50 published cases of selective deposition rightly (44%), where always saying “no selectivity” gets 25. What follows comes from the same states as the rates above. The precursor's uptake is how often an empty site gains it for at least a second. Where the bound molecule stays that long, every collision is assumed to count, less any that a calculated saddle before that state turns back. Otherwise it's the collisions times the chance of its likeliest reaction that leaves its central atom there. It has a range where a product can fall back or carry that atom off, or where the whole molecule, if it ignored its neighbours, would fill most sites but leaves within a second, as the further step that uses that state up takes a second or no time. Where r²SCAN+rVV10 has a by-product leave within that second, its calculated exit is the further step, and gives no range. By our own criterion the inhibitor stays where a lone molecule takes the layer's form within 100 s at 100 Pa, and then can't return to the gas within a second. A form that loses an H to a metal, or an acidic one to a bare metallic nitride's N or a metal's adsorbed O (whose hop to the metal is assumed), stays instead unless it's over 0.2 eV uphill in free energy, with that H adsorbed or gone as H₂ at 0.1 Pa, and always where we lack the H's energy. The layer is then taken to be complete, unless heat removes one of its molecules, or takes one over the top of a scission on a metal (other than a β hydrogen's), within a second, which may only thin it, and the precursor then has no rate. Nor has it where a form that wouldn't last crosses such a top, or loses one of two fragments other than H, sooner than it returns to the gas. Otherwise, where no form stays the surface is taken to be clean, though a few molecules may still break there, and where only another form does, whose layer wasn't calculated, the precursor has no rate. A layer is full by our own cut-off on what a further molecule gains, and a missing molecule's site is as it was before the inhibitor came. Further bonds, cross-links and reactions of a molecule's leftover ligands are left out, and only a few sorts of loss were searched. A form that has given off a by-product is assumed not to return, though on a hydroxylated oxide it might, by taking a neighbouring OH's proton.", "the_inhibitor's_fate": {"Ru(0001)": {"note": "These leave out its decomposition, which has no calculated rate.", "r²SCAN+rVV10": ["stays unless it decomposes", "stays unless it decomposes", "stays unless it decomposes"], "rev-vdW-DF2": ["stays unless it decomposes", "stays unless it decomposes", "stays unless it decomposes"], "optB88-vdW": ["stays unless it decomposes", "stays unless it decomposes", "stays unless it decomposes"]}, "ZrO₂": {"r²SCAN+rVV10": ["doesn't stay by the paths that were found", "doesn't stay by the paths that were found", "doesn't stay by the paths that were found"], "rev-vdW-DF2": ["doesn't stay by the paths that were found", "doesn't stay by the paths that were found", "doesn't stay by the paths that were found"], "optB88-vdW": ["doesn't stay by the paths that were found", "doesn't stay by the paths that were found", "doesn't stay by the paths that were found"], "HSE06-D3(BJ)": ["doesn't stay by the paths that were found", "doesn't stay by the paths that were found", "doesn't stay by the paths that were found"], "ωB97M-V": ["doesn't stay by the paths that were found", "doesn't stay by the paths that were found", "doesn't stay by the paths that were found"]}}, "log10_of_the_precursor's_uptake_on_Ru(0001)_over_that_on_ZrO₂": {"without the inhibitor": {"r²SCAN+rVV10": [15.7, 13.8, 12.5], "rev-vdW-DF2": [16.9, 14.8, 13.3], "optB88-vdW": [12.7, 11.4, 10.4], "spread": [4.2, 3.4, 2.9]}}, "at_250_C": {"the inhibitor": "By r²SCAN+rVV10, on Ru(0001) the inhibitor stays unless it decomposes, and on ZrO₂ it doesn't stay by the paths that were found. On Ru(0001) one more molecule would still lower the free energy, by about 0.1 eV, so a real layer may be denser, and may block better. On Ru(0001) no rate is given for the layer's loss by heat. On ZrO₂ the inhibitor would react in about 10^3.6 s, so a longer dose or a slightly lower barrier would leave some of it. The film's own surface is like Ru(0001), so in this model further doses of the inhibitor would fare on the film as they do there.", "without the inhibitor": "By r²SCAN+rVV10, on Ru(0001) the precursor binds by 3.2 eV and stays, and is assumed to be taken up at every collision, which is an upper limit, as any barrier on its way in is left out. On Ru(0001) its bound state already has a bond far longer than in the gas, and so is partly reacted. On ZrO₂ the precursor is taken up by reacting (O–H* + Ru(EtCp)₂ → O–Ru(EtCp)* + EtCpH), at about 10^-10 s⁻¹. On ZrO₂ part of that reaction's way has no calculated top, so the rate may be too high. Its calculated uptake is at least tenfold faster on Ru(0001) by all 3 methods."}}, "run_times": {"about": "Measured hours of all the calculations that this pair draws on, most of which other records share. A card is a GPU.", "programs": ["dft", "dft", "PET-MAD-S 1.6.0", "simple-dftd3 1.7"], "r²SCAN+rVV10": {"core_hours": 1984.12, "card_hours": 1.86}, "rev-vdW-DF2": {"core_hours": 162.6}, "optB88-vdW": {"core_hours": 163.64}, "HSE06-D3(BJ)": {"core_hours": 10.74, "card_hours": 0.18}, "ωB97M-V": {"core_hours": 47.54, "card_hours": 0.48}, "searches, and other runs": {"core_hours": 555.23, "card_hours": 0.24}}}